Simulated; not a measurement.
{"formula": "NaCl", "space_group": "Fm-3m", "property": "the elastic constants, and the bulk, shear and Young's moduli", "method": {"name": "small strains, starting from the crystal as relaxed in LAK", "program": "VASP 6.6.1", "run_in": "LAK", "as_run": ["VASP strained the relaxed crystal, in LAK."], "in_general": "The cell is strained slightly along each independent direction, its atoms are relaxed, and the elastic constants are read from the stresses, in the ground state's own method and magnetic order. The moduli are Hill's means for a dense polycrystal at 0 K. They say how a perfect crystal gives at first, and nothing of when it yields or breaks. Our DFT code, VASP or ABINIT gives the forces and stresses, and our own scripts fit the constants to them. Outside our DFT code they also relax the atoms, and they correct VASP's stress for its cutoff."}, "notes": ["VASP strained the relaxed crystal, in LAK."], "structure": {"cell": {"a": 5.553}, "sites": [["Na", "4a", 0, 0, 0], ["Cl", "4b", 0.5, 0.5, 0.5]], "relaxed_in": "LAK", "starting_structure": "a measured one from the Crystallography Open Database"}, "values": {"bulk_modulus_in_GPa": 32, "shear_modulus_in_GPa": 19, "Young's_modulus_in_GPa": 47}, "notes_on_the_results": {"notes": ["Elastic constants in GPa (atoms relaxed under strains of about 1%): C₁₁ = 70.2, C₁₂ = 12.9, C₄₄ = 14.1.", "A polycrystal, by Hill's mean: bulk modulus 32.0 GPa, shear modulus 18.8 GPa, Young's modulus 47.1 GPa, Poisson's ratio 0.25."]}, "run_times": {"this_calculation": ["The learned potential PET-OMat, finite-difference Hessian to precondition DFT's relaxation, 2 runs (2 atoms): 1 s each on 4 vCPUs (AMD EPYC).", "VASP, LAK relaxation in a fixed cell for the elastic constants, 2 runs (2 atoms, 432 k-points, 1 step): 37 s each on 4 vCPUs (AMD EPYC).", "Together these used 5.1 vCPU-minutes."]}}